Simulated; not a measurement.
{"reaction": "Cu(hfac)(C2Me2) → Cu(hfac) + butyne", "what": "Loss of C2Me2 from (2-butyne)(hexafluoroacetylacetonato)copper as a neutral molecule, in the gas", "ligands": {"hfac": "hexafluoroacetylacetonato", "C2Me2": "2-butyne"}, "about": "Each species is calculated as one uncharged molecule in vacuum, in its lowest form found, whatever its form in a real solid, liquid or vapour. Molecules are chosen to fill series, and some have never been made.", "series": ["Loss of L from Cu(hfac)L as a neutral molecule, in the gas", "Loss of C2Me2 from Cu(C2Me2)Z as a neutral molecule, in the gas"], "method": {"program": "The DFT code, in Gaussian basis sets, with all electrons and scalar relativity (X2C).", "structures": "Shapes, conformers and spins were searched with the learned potential OrbMol-v2. The lowest few of each spin were then relaxed in PBE0-D3(BJ), which also gave the harmonic vibrations. That used x2c-TZVPPall on C and H, and the energies' basis on other atoms.", "energies": "Single points on those structures, each with a search for lower electronic states, in x2c-TZVPPall (quadruple zeta from K on) with added diffuse functions, and with no counterpoise correction. Open shells are unrestricted, and so is a singlet where that lowers it. Each species has the spin that is lowest in ωB97M-V, which is the main method. ωB97M(2) is a double hybrid. Its second-order term can fail badly for a partly filled d shell, above all in the first row.", "CCSD(T)": "On restricted Hartree–Fock orbitals, in x2c-TZVPPall, plus MP2's change on going to x2c-QZVPPall with added diffuse functions. Hf to Hg instead have cc-pwCVTZ-PP and cc-pwCVQZ-PP, with core potentials. The valence is correlated, with any shells just under it, and the rest is frozen. It isn't extrapolated to a complete basis.", "thermal_terms": "An ideal gas at 1 bar, of rigid rotors with PBE0-D3(BJ)'s unscaled harmonic vibrations. The entropy of modes under about 100 cm⁻¹ is damped by Grimme's formula. Only one conformer counts, so entropies and free energies of floppy molecules are rough. All the methods share these terms, and the spin–orbit shift.", "charges_and_bond_orders": "Intrinsic charges and spin populations come from the DFT code's own form of intrinsic atomic orbitals, and bond orders are Wiberg–Mayer indices in similar orbitals.", "spin_orbit_coupling": "Only degenerate radicals' first-order lowering is counted, from their PBE0 orbitals, or for a free atom from the DFT code's built-in PBE atom."}, "check_against_measurements": "On 25 measured binding enthalpies of neutral ligands (mostly CO on transition metals, and amines and ethers on group 13), ωB97M-V is off by a mean of 13 kJ/mol (12%), and misses the marks that were set beforehand. Its changes between like molecules are 52% off, and 23 of the 27 clear ones have the right sign. The other methods' mean errors are PBE0-D3(BJ) 14% (a miss), r²SCAN-D4 17% (a miss), ωB97M(2) 27% (a miss), CCSD(T) 9.9% on 18. CCSD(T)'s leaves out 2 cases with a free Cu atom or opposed spins, withheld by a rule made after this check showed that such values can be far off.", "check_of_the_search": "Of 139 random reactions that were searched again, with 2.5 times the effort and other random starts, 0 of 263 species and 2 of 32 saddles came out over 4 kJ/mol lower. The largest fall in a barrier was 41 kJ/mol (13%). The reaction enthalpies moved by a mean of 0.1 kJ/mol (0.04%). That leaves out 1 whose repeat hadn't ended.", "products_less_reactants": {"enthalpy_at_298_K_kJ_per_mol": {"ωB97M-V": 159.0, "PBE0-D3(BJ)": 172.8, "r²SCAN-D4": 205.9, "ωB97M(2)": 184.1, "CCSD(T)": 175.1}, "agreement": "The 5 values agree on its sign. They span 47 kJ/mol, or 29% of ωB97M-V's.", "its_parts_kJ_per_mol": {"ωB97M-V electronic energy": 164.8, "spin–orbit shift": 0.0, "PBE0-D3(BJ) zero-point energy": -5.3, "heating to 298 K": -0.5}, "PBE0-D3(BJ)_entropy_at_298_K_J_per_mol_K": 165, "ωB97M-V_Gibbs_energy_at_1_bar_kJ_per_mol": {"298 K": 110, "500 K": 74, "700 K": 38}, "D3(BJ)_dispersion's_part_of_PBE0's_value_kJ_per_mol": 12.6}, "the_broken_bond_in_PBE0-D3(BJ)": {"ligand": "C2Me2", "binds": "by 2 of its 2 possible donor atoms", "distances_Å": {"Cu–C": [1.939, 1.94]}, "sum_of_those_bonds'_orders": 0.7, "ligand's_intrinsic_charge_e": -0.15, "ligand's_Bader_charge_e": 0.02, "electronic_energy_to_part_the_unrelaxed_fragments_kJ_per_mol": 223, "their_relaxation_afterwards_kJ_per_mol": {"the rest": -12, "the ligand": -33}}, "ceilings_on_the_rate": {"method": "A rough ceiling, as no path was searched: the equilibrium constant, times the rate at which the two products would rejoin if every collision of hard spheres 5 Å across did so, and at most kT/h. A barrier to rejoining, a change of spin or the need to line up makes the real rate lower, perhaps by powers of ten. It's the forward rate alone, in the high-pressure limit, so a small molecule at a reactor's pressure can be far slower, and a surface far faster. The rates aren't checked against measurements, and an error of 10 kJ/mol changes one 8-fold at 300 °C. The methods share their entropies, whose error can be tenfold too, and isn't in the spread.", "200 °C": {"log10_of_the_rate_per_s": {"ωB97M-V": 1.1, "PBE0-D3(BJ)": -0.4, "r²SCAN-D4": -4.1, "ωB97M(2)": -1.7, "CCSD(T)": -0.7}, "spread_across_methods_in_powers_of_ten": 5.2, "in_ωB97M-V": {"set_by": "the products' parting", "ΔH_kJ_per_mol": 157, "log10_of_the_prefactor_of_exp(−ΔH/RT)_per_s": 18.4}}, "300 °C": {"log10_of_the_rate_per_s": {"ωB97M-V": 4.2, "PBE0-D3(BJ)": 2.9, "r²SCAN-D4": -0.1, "ωB97M(2)": 1.9, "CCSD(T)": 2.7}, "spread_across_methods_in_powers_of_ten": 4.3, "in_ωB97M-V": {"set_by": "the products' parting", "ΔH_kJ_per_mol": 155, "log10_of_the_prefactor_of_exp(−ΔH/RT)_per_s": 18.3}}, "400 °C": {"log10_of_the_rate_per_s": {"ωB97M-V": 6.3, "PBE0-D3(BJ)": 5.3, "r²SCAN-D4": 2.7, "ωB97M(2)": 4.4, "CCSD(T)": 5.1}, "spread_across_methods_in_powers_of_ten": 3.6, "in_ωB97M-V": {"set_by": "the products' parting", "ΔH_kJ_per_mol": 153, "log10_of_the_prefactor_of_exp(−ΔH/RT)_per_s": 18.2}}}, "species": [{"species": "Cu(hfac)(C2Me2)", "name": "(2-butyne)(hexafluoroacetylacetonato)copper", "formula": "C9H7CuF6O2", "spin": "singlet", "starts_relaxed": {"by the learned potential": 48, "by DFT, until clearly higher": 3}, "in_PBE0-D3(BJ)": {"bonds_to_the_centre": [{"ligand": "hfac", "count": 1, "binds": "by 2 of its 2 possible donor atoms", "distances_Å": {"Cu–O": [1.945, 1.945]}, "sum_of_those_bonds'_orders": 0.42, "ligand's_intrinsic_charge_e": -0.76}, {"ligand": "C2Me2", "count": 1, "binds": "by 2 of its 2 possible donor atoms", "distances_Å": {"Cu–C": [1.939, 1.94]}, "sum_of_those_bonds'_orders": 0.7, "ligand's_intrinsic_charge_e": -0.15}], "angles_degrees": {"C2Me2–Cu–O": [133], "O–Cu–O": [95]}, "centre's_charge_e": {"intrinsic": 0.91, "Bader": 0.75}, "dipole_moment_D": 4.6, "highest_filled_level_eV": -7.18, "orbital_gap_eV": 4.89, "zero_point_energy_kJ_per_mol": 403.0, "entropy_at_298_K_J_per_mol_K": 597, "strongest_harmonic_infrared_bands_[cm⁻¹,km/mol]": [[1192, 494], [1235, 489], [1281, 433], [1592, 245], [1705, 445]], "atoms_Å": "Cu 0.000 0.000 0.000; F -1.119 2.388 -3.784; C -1.168 3.071 -2.639; F -0.074 3.831 -2.567; F -2.225 3.883 -2.695; C -1.217 2.100 -1.446; O -0.227 1.339 -1.392; C -2.311 2.166 -0.586; C -2.440 1.327 0.519; C -3.687 1.478 1.408; F -3.326 1.773 2.658; F -4.371 0.333 1.437; F -4.516 2.436 0.987; O -1.663 0.432 0.913; H -3.084 2.890 -0.782; C 0.621 -2.170 2.038; C 1.006 -1.433 0.834; C 1.629 -1.040 -0.166; C 2.644 -0.893 -1.210; H 1.376 -2.921 2.280; H 0.515 -1.496 2.889; H -0.337 -2.672 1.897; H 2.213 -1.063 -2.197; H 3.064 0.113 -1.205; H 3.453 -1.610 -1.054"}}, {"species": "Cu(hfac)", "name": "(hexafluoroacetylacetonato)copper", "formula": "C5HCuF6O2", "spin": "singlet", "spins_tried": ["singlet", "triplet"], "starts_relaxed": {"by the learned potential": 30, "by DFT, until clearly higher": 4}, "in_PBE0-D3(BJ)": {"bonds_to_the_centre": [{"ligand": "hfac", "count": 1, "binds": "by 2 of its 2 possible donor atoms", "distances_Å": {"Cu–O": [1.897, 1.897]}, "sum_of_those_bonds'_orders": 0.55, "ligand's_intrinsic_charge_e": -0.76}], "angles_degrees": {"O–Cu–O": [110]}, "centre's_charge_e": {"intrinsic": 0.76, "Bader": 0.74}, "dipole_moment_D": 2.57, "highest_filled_level_eV": -7.0, "orbital_gap_eV": 4.3, "zero_point_energy_kJ_per_mol": 176.5, "entropy_at_298_K_J_per_mol_K": 475, "strongest_harmonic_infrared_bands_[cm⁻¹,km/mol]": [[1197, 508], [1225, 279], [1237, 415], [1288, 374], [1522, 434]], "atoms_Å": "Cu 0.000 0.000 0.000; F -2.976 2.127 3.443; C -1.777 1.558 3.316; F -1.729 0.519 4.149; F -0.861 2.445 3.707; C -1.475 1.092 1.879; O -0.338 0.563 1.779; C -2.459 1.305 0.907; C -2.400 0.966 -0.449; C -3.621 1.309 -1.325; F -4.114 0.197 -1.870; F -3.256 2.127 -2.312; F -4.604 1.901 -0.646; O -1.486 0.406 -1.107; H -3.364 1.785 1.241"}}, {"species": "butyne", "name": "2-butyne", "formula": "C4H6", "smiles": "CC#CC", "spin": "singlet"}], "run_times": ["search over shapes, conformers and spins, with the learned potential OrbMol-v2, 3 runs (10 to 25 atoms): 20 to 155 s each on 4 vCPUs (AMD EPYC).", "PBE0-D3(BJ) relaxations and vibrations, in the DFT code (25 atoms): 715 s on 16 vCPUs (Intel Xeon).", "single points in four functionals, with PBE0's charges and bond orders, in the DFT code (25 atoms): 190 s on 16 vCPUs (AMD EPYC).", "PBE0-D3(BJ) relaxations and vibrations, in the DFT code (15 atoms): 491 s on 8 vCPUs (AMD EPYC).", "single points in four functionals, with PBE0's charges and bond orders, in the DFT code (15 atoms): 517 s on 8 vCPUs (AMD EPYC).", "PBE0-D3(BJ) relaxations and vibrations, in the DFT code (10 atoms): 13 s on 4 vCPUs (AMD EPYC).", "single points in four functionals, with PBE0's charges and bond orders, in the DFT code (10 atoms): 22 s on 4 vCPUs (AMD EPYC).", "CCSD(T) in a triple-zeta basis, and MP2 in a quadruple-zeta one, in the DFT code (25 atoms): 71 s on one H200.", "CCSD(T) in a triple-zeta basis, and MP2 in a quadruple-zeta one, in the DFT code (15 atoms): 38 s on one H100.", "CCSD(T) in a triple-zeta basis, and MP2 in a quadruple-zeta one, in the DFT code (10 atoms): 13 s on 8 vCPUs (AMD EPYC).", "PBE0-D3(BJ) single points of the two unrelaxed fragments, in the DFT code (15 atoms): 91 s on 8 vCPUs (AMD EPYC)."]}